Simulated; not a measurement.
{"formula": "WPt2Ge3", "space_group": "Pmc2_1", "property": "plasma frequency and Fermi velocity", "method": {"name": "r²SCAN", "program": "The DFT code and BoltzTraP2 26.3.1", "known_error": "In our tests on 28 metals, its plasma frequencies missed the measured ones by 13% in the median and were mostly too high, most of all in the magnets Fe and FeSn, at 1.7 and 2.6 times the measured."}, "notes": ["BoltzTraP2 interpolated the bands from 468 irreducible k-points. The sums over the Fermi surface are at 300 K, without spin–orbit coupling. The plasma frequency is Drude's, unscreened. All electrons are taken to have one mean free path λ, which isn't calculated. Correlations that make electrons heavier are left out."], "structure": {"cell": {"a": 3.626, "b": 9.376, "c": 5.628}, "sites": [["W", "2a", 0, 0.1046, 0], ["Pt", "2a", 0, 0.2095, 0.4939], ["Pt", "2b", 0.5, 0.4646, 0.4989], ["Ge", "2a", 0, 0.3789, 0.8298], ["Ge", "2b", 0.5, 0.0637, 0.6772], ["Ge", "2b", 0.5, 0.2768, 0.1841]], "relaxed_in": "r²SCAN", "starting_structure": "a calculated one from the Alexandria database"}, "values": {"plasma_frequency_eV": 3.57, "rms_fermi_velocity_1e5_m_per_s": 6.34, "resistivity_times_mean_free_path_1e-16_ohm_m2": 25.3, "lowest_plasma_frequency_eV": 2.45, "highest_plasma_frequency_eV": 4.12, "resistivity_times_mean_free_path_along_best_axis_1e-16_ohm_m2": 20.1, "resistivity_times_mean_free_path_along_worst_axis_1e-16_ohm_m2": 51.0}, "ground_state": {"method": "r²SCAN", "program": "dft", "energy_above_hull_meV_per_atom": 77, "magnetic_order": "none"}, "notes_on_the_results": {"notes": ["The plasma frequency is 4.12 eV along a, 3.90 along c and 2.45 along b, with a root mean square of 3.57. On their own k-mesh, these sums have 0.19 states per eV and atom at the Fermi level.", "The resistivity times λ is 20.1 × 10⁻¹⁶ Ω m² along c, 20.4 along a and 51.0 along b, with a harmonic mean of 25.3."]}, "run_times": {"this_property": ["r²SCAN single point with band energies, 5 runs (12 atoms, 240 k-points): from 10 s (bands at 80 k-points) to 56 s (bands at 320 k-points) on 16 vCPUs, summing to 2.3 min.", "BoltzTraP2, band interpolation and Boltzmann transport, 3 runs (12 atoms, 4 bands): from 4 s (80 irreducible k-points) to 4 s (468 irreducible k-points) on 4 vCPUs (Intel Xeon), summing to 12 s.", "Together these used 38 vCPU-minutes."]}}